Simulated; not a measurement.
{"formula": "SrSi", "space_group": "Cmcm", "property": "Seebeck coefficient against doping and temperature", "of": {"carriers": "holes"}, "method": {"name": "Boltzmann equation at a constant relaxation time, on r²SCAN's bands with spin–orbit coupling", "program": "The DFT code and BoltzTraP2 26.3.1", "known_error": "In our tests on six undoped semimetals at 300 K, it had the wrong sign in four, and missed the measured coefficients by 9 to 177 μV/K. In later tests with the DFT code on ScAs and WSi₂, whose bands overlap by over 1 eV, it had the right signs, and missed their small coefficients by up to 7 μV/K. Our only test on a doped crystal whose bands overlap by over 0.1 eV in r²SCAN was Cu₃SbSe₄, which is really a semiconductor, and there it missed measured coefficients by up to 340 μV/K."}, "notes": ["BoltzTraP2 interpolated the bands from 843 k-points that symmetry leaves distinct, and misses further points near the edges by about 5 meV.", "Each mass is that of one parabolic band with as many holes and the same conductivity or Seebeck coefficient. Those are of the holes alone, and count the undoped crystal's own among them.", "The values without an axis are for grains of all orientations side by side.", "While one sign of carrier conducts, the coefficient depends on how the relaxation time changes with energy, and not on its length. The second set of values has scattering in proportion to the density of states, which in doped crystals missed measurements by more, nearly always falling short, and sometimes had the wrong sign. Among undoped semimetals it had the measured sign in CoSi, NbP, NbAs, TaAs and ScAs, but on r²SCAN's bands not in Fe₂VAl.", "Doping only moves the Fermi level in the static crystal's bands, which is crude at 10²¹ per cm³. Phonon drag and polarons are left out, and whether the crystal can be so doped or so heated isn't calculated."], "caution": "Some of these results are doubtful; see the notes after them.", "structure": {"cell": {"a": 4.825, "b": 11.321, "c": 4.054}, "sites": [["Sr", "4c", 0, 0.1385, 0.25], ["Si", "4c", 0, 0.4363, 0.25]], "relaxed_in": "r²SCAN", "starting_structure": "a measured one from the Crystallography Open Database"}, "values": {"net_doping_per_cm3": [1e+18, 1e+19, 1e+20, 1e+21], "seebeck_coefficient_microvolt_per_K": {"300 K": [1, 1, 1, 1], "600 K": [-2, -2, -1, 0], "900 K": [-9, -9, -8, -3]}, "seebeck_coefficient_with_scattering_by_density_of_states_microvolt_per_K": {"300 K": [12, 12, 12, 9], "600 K": [22, 22, 21, 16], "900 K": [27, 27, 27, 21]}, "seebeck_coefficient_by_axis_microvolt_per_K": {"a": {"300 K": [13, 13, 13, 11], "600 K": [27, 27, 26, 22], "900 K": [36, 36, 35, 31]}, "b": {"300 K": [-24, -24, -24, -23], "600 K": [-48, -48, -48, -45], "900 K": [-72, -72, -72, -69]}, "c": {"300 K": [0, 0, 0, -1], "600 K": [-5, -5, -5, -5], "900 K": [-16, -16, -16, -12]}}, "conductivity_over_relaxation_time_1e18_per_ohm_m_s": {"300 K": [110, 110, 110, 110], "600 K": [110, 110, 110, 110], "900 K": [110, 110, 110, 110]}, "conductivity_over_relaxation_time_by_axis_1e18_per_ohm_m_s": {"a": {"300 K": [91, 91, 92, 110], "600 K": [91, 91, 92, 110], "900 K": [93, 93, 94, 110]}, "b": {"300 K": [42, 42, 41, 30], "600 K": [43, 43, 42, 31], "900 K": [44, 44, 43, 32]}, "c": {"300 K": [180, 180, 180, 180], "600 K": [180, 180, 180, 180], "900 K": [190, 190, 190, 180]}}, "undoped_seebeck_coefficient_microvolt_per_K": {"300 K": 1, "600 K": -2, "900 K": -9}, "undoped_seebeck_coefficient_with_scattering_by_density_of_states_microvolt_per_K": {"300 K": 12, "600 K": 22, "900 K": 27}, "undoped_seebeck_coefficient_by_axis_microvolt_per_K": {"a": {"300 K": 13, "600 K": 27, "900 K": 36}, "b": {"300 K": -24, "600 K": -48, "900 K": -72}, "c": {"300 K": 0, "600 K": -5, "900 K": -16}}, "undoped_conductivity_over_relaxation_time_1e18_per_ohm_m_s": {"300 K": 110, "600 K": 110, "900 K": 110}, "undoped_conductivity_over_relaxation_time_by_axis_1e18_per_ohm_m_s": {"a": {"300 K": 91, "600 K": 91, "900 K": 93}, "b": {"300 K": 42, "600 K": 43, "900 K": 44}, "c": {"300 K": 180, "600 K": 180, "900 K": 190}}, "undoped_carriers_of_each_sign_per_cm3": {"300 K": 8.4e+20, "600 K": 8.9e+20, "900 K": 9.9e+20}, "fermi_level_below_the_valence_band_top_eV": {"300 K": [0.39, 0.39, 0.4, 0.5], "600 K": [0.4, 0.4, 0.41, 0.5], "900 K": [0.41, 0.41, 0.42, 0.51]}, "conductivity_mass_in_electron_masses": {"300 K": [0.35, 0.35, 0.36, 0.44], "600 K": [0.37, 0.38, 0.38, 0.47], "900 K": [0.41, 0.41, 0.42, 0.5]}, "seebeck_mass_in_electron_masses": {"300 K": [0.67, 0.67, 0.66, 0.58], "600 K": [0.67, 0.67, 0.67, 0.54], "900 K": [0.64, 0.64, 0.63, 0.52]}, "highest_power_factor_over_relaxation_time_1e10_W_per_m_K2_s": {"300 K": 0.0072, "600 K": 0.00054}, "doping_at_that_power_factor_per_cm3": {"300 K": 1e+21, "600 K": 1e+21}, "seebeck_coefficient_at_that_power_factor_microvolt_per_K": {"300 K": 1, "600 K": 0}, "overlap_of_these_bands_eV": 0.69}, "ground_state": {"method": "r²SCAN", "program": "dft", "energy_above_hull_meV_per_atom": 0, "magnetic_order": "none"}, "notes_on_the_results": {"notes": ["The undoped crystal's own electrons and holes change the coefficient by 10 μV/K or more up to 10²¹ per cm³ at 300 K, up to 10²¹ at 600 K and up to 10²¹ at 900 K, and the second set's often at heavier doping and lower temperature too. Those values, of which some even have their sign reversed, hang on the overlap, and on giving electrons and holes the same relaxation time. r²SCAN can close a real gap.", "The bands have an overlap of 0.69 eV, against an overlap of 0.70 eV without spin–orbit coupling. A narrow gap or an overlap can change much with the method, and these results with it.", "Within 0.3 eV of their top, the valence bands have maxima at a point near k = (0, 0.31, 0.14) (4 valleys), at a point near k = (0.05, 1, 0.21) (4 valleys, 0.20 eV lower) and at a point near k = (0.13, 0.99, 0.1) (4 valleys, 0.23 eV lower). Here k is in the reciprocal axes of the conventional cell. Valleys with a barrier of under 15 meV between them count as one.", "If the real crystal has a gap, even HSE06 may leave it too narrow or closed, since the structure was relaxed without one, which can move the bonds that set it.", "The undoped values hang on the overlap, and the coefficient above all on the assumption that electrons and holes have the same relaxation time. At 600 and 900 K the two sets disagree even in its sign, so the bands alone don't settle it.", "The highest power factor is sought among the dopings of 10¹⁷ to 10²¹ per cm³ that give the coefficient the carriers' own sign, and leave the Fermi level within 0.5 eV of the overlap. At 300 K it is still rising at one of those limits. At 900 K there is no such doping. At 300 and 600 K its coefficient is under 100 μV/K in size, so the carriers' own conduction of heat would leave a poor thermoelectric."]}, "run_times": {"this_property": ["r²SCAN+SOC single point with band energies, 4 runs (4 atoms, 480 k-points): from 8 s (bands at 68 k-points) to 18 s (bands at 289 k-points) on 16 vCPUs (AMD EPYC), summing to 53 s.", "BoltzTraP2, band interpolation and Boltzmann transport (4 atoms, 5 bands, 843 irreducible k-points): 41 s on 4 vCPUs (AMD EPYC).", "BoltzTraP2, band interpolation and search for valleys (4 atoms, 5 bands, 843 irreducible k-points): 37 s on 4 vCPUs (AMD EPYC).", "Together these used 19 vCPU-minutes."]}}